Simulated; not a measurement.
{"formula": "BaPd4B", "space_group": "Pnma", "property": "plasma frequency and Fermi velocity", "method": {"name": "r²SCAN", "program": "The DFT code and BoltzTraP2 26.3.1", "known_error": "In our tests on 28 metals, its plasma frequencies missed the measured ones by 13% in the median and were mostly too high, most of all in the magnets Fe and FeSn, at 1.7 and 2.6 times the measured."}, "notes": ["BoltzTraP2 interpolated the bands from 1578 irreducible k-points. The sums over the Fermi surface are at 300 K, without spin–orbit coupling. The plasma frequency is Drude's, unscreened. All electrons are taken to have one mean free path λ, which isn't calculated. Correlations that make electrons heavier are left out."], "structure": {"cell": {"a": 6.14, "b": 5.642, "c": 12.064}, "sites": [["Ba", "4c", 0.1862, 0.25, 0.1645], ["Pd", "4c", 0.1077, 0.25, 0.7323], ["Pd", "4c", 0.4364, 0.25, 0.5595], ["Pd", "8d", 0.1664, 0.506, 0.4185], ["B", "4c", 0.097, 0.25, 0.5517]], "relaxed_in": "r²SCAN", "starting_structure": "a calculated one from the Materials Project"}, "values": {"plasma_frequency_eV": 2.82, "rms_fermi_velocity_1e5_m_per_s": 4.76, "resistivity_times_mean_free_path_1e-16_ohm_m2": 31.1, "lowest_plasma_frequency_eV": 1.92, "highest_plasma_frequency_eV": 3.67, "resistivity_times_mean_free_path_along_best_axis_1e-16_ohm_m2": 19.6, "resistivity_times_mean_free_path_along_worst_axis_1e-16_ohm_m2": 60.8}, "ground_state": {"method": "r²SCAN", "program": "dft", "energy_above_hull_meV_per_atom": 0, "magnetic_order": "none"}, "notes_on_the_results": {"notes": ["The plasma frequency is 3.67 eV along a, 2.58 along b and 1.92 along c, with a root mean square of 2.82. On their own k-mesh, these sums have 0.23 states per eV and atom at the Fermi level.", "The resistivity times λ is 19.6 × 10⁻¹⁶ Ω m² along a, 34.8 along b and 60.8 along c, with a harmonic mean of 31.1."]}, "run_times": {"this_property": ["r²SCAN single point with band energies, 12 runs (24 atoms, 120 k-points): from 27 s (bands at 42 k-points) to 94 s (bands at 526 k-points) on 16 vCPUs (AMD EPYC), summing to 12 min.", "BoltzTraP2, band interpolation and Boltzmann transport, 5 runs (24 atoms): from 2 s (5 bands, 42 irreducible k-points) to 12 s (6 bands, 1,578 irreducible k-points) on 4 vCPUs (AMD EPYC), summing to 24 s.", "Together these used 3.3 vCPU-hours."]}}